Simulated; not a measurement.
{"formula": "LaYCo4", "space_group": "Pmmm", "property": "relaxed structure and formation energy", "method": {"name": "r²SCAN", "program": "dft", "known_error": "On magnetic metals in our tests, it missed measured formation enthalpies by 0.08 eV per atom and volumes by 2% on average. Its competing phases and elements may have used any of our builds. Put on one zero, their energies agreed within 0.13 meV per atom in nine of ten, but about one magnetic run in fifty ended in another state."}, "notes": ["A learned potential took the relaxation's first steps, and DFT finished it. No distortion of lower symmetry was looked for, except any that an order of spins or orbitals brings, so the crystal may be unstable against one.", "The hull is built from a list of measured and predicted phases of these elements, in the same method. Most of those were relaxed by a learned potential and then loosely by DFT, which in a few left the potential's cell as it was.", "In our tests the cohesive energies of 22 transition metals missed by 0.4 eV per atom on average, and a compound carries its elements' errors in proportion.", "The states at the Fermi level are averaged over about 0.1 eV.", "A label such as Co1 counts that element's sites, in the structure's order.", "The formation energy is relative to double hcp La, hcp Y (ferromagnetic in r²SCAN, unlike the real metal; the moments lower that metal by about 40 meV per Y atom) and ferromagnetic fcc Co (lower in r²SCAN than its usual form).", "r²SCAN puts the magnetic metals Cr, Fe and Co too low in energy beside many of their compounds, so one that has been made can seem unstable, most of all where that element is among its competing phases. In our tests, the formation energies of CoSb, Co₂P, Zr₂Co, HfCo₂, FeGe, FeSi and Cr₃Si lay about 0.1 to 0.2 eV per atom above measured ones, but those of Pt's alloys with Cr or Fe (CrPt₃, FePt, FePt₃ and Fe₃Pt) lay about as far below.", "r²SCAN can give a metal moments that are too large, or that the real one lacks, and can choose the wrong order."], "values": {"formation_energy_eV_per_atom": -0.039, "energy_above_hull_meV_per_atom": 71, "cohesive_energy_eV_per_atom": 4.53, "band_gap_eV": 0.0, "states_at_fermi_level_per_eV_per_atom": 0.28, "unenhanced_sommerfeld_coefficient_mJ_per_K2_per_mol_of_atoms": 0.65, "density_g_per_cm3": 6.87, "volume_Å3_per_atom": 18.67, "magnetic_order": "antiferromagnetic", "kind_of_order_is_decided_in_this_method": true, "net_moment_μB_per_formula_unit": 0.0, "dimensions_of_bonding": 3, "is_polar": false, "nearest_neighbours_Å": {"Co–Co": 2.24, "Y–Co": 3.08, "La–Co": 3.09}, "neighbours": {"La": "12 Co (8 at 3.09 and 4 at 3.10 Å), 2 La at 3.92 Å and 4 Y at 3.93 Å", "Y": "12 Co at 3.08 Å", "Co1": "3 Co (1 at 2.24 and 2 at 2.27 Å), 4 Y at 3.08 Å and 2 La at 3.10 Å", "Co2": "3 Co (2 at 2.27 and 1 at 2.31 Å), 2 Y at 3.08 Å and 4 La at 3.09 Å"}, "shortest_distances_of_other_pairs_Å": {"Y–Y": 3.92}, "lowest_mixture_of_other_formulas": [{"formula": "Y3Co8", "space_group": "Im-3m", "share_of_atoms": 0.587, "formation_energy_eV_per_atom": -0.14, "structure_is_by_analogy": true}, {"formula": "LaCo", "space_group": "P6_3/mmc", "share_of_atoms": 0.333, "formation_energy_eV_per_atom": -0.07, "structure_is_from": "our own calculations"}, {"formula": "YCo11", "space_group": "I4_1/amd", "share_of_atoms": 0.08, "formation_energy_eV_per_atom": -0.06, "structure_is_from": "our own calculations"}], "energy_above_that_mixture_meV_per_atom": 71}, "structure": {"cell": {"a": 3.923, "b": 4.185, "c": 6.823}, "sites": [["La", "1a", 0, 0, 0], ["Y", "1d", 0.5, 0, 0.5], ["Co", "2r", 0, 0.5, 0.3361], ["Co", "2t", 0.5, 0.5, 0.1696]], "relaxed_in": "r²SCAN", "before_relaxation": {"source": "a calculated one from the Alexandria database", "space_group": "Pmmm", "cell": {"a": 3.89, "b": 4.18, "c": 6.755}, "sites": [["La", "1a", 0, 0, 0], ["Y", "1d", 0.5, 0, 0.5], ["Co", "2r", 0, 0.5, 0.336], ["Co", "2t", 0.5, 0.5, 0.1698]]}}, "notes_on_the_results": {"notes": ["Learned potentials relaxed some other structures of this formula and put them higher, and DFT didn't calculate them. The nearest is in space group F-43m, and is estimated to lie about 70 meV per atom higher.", "The relaxed crystal is itself among the listed phases, one from Alexandria.", "It has no gap, as the valence and conduction bands overlap, by at least 0.37 eV."]}, "run_times": {"relaxation_and_ground_state": ["The learned potential PET-OMat, first guess at the structure, which DFT may not use (6 atoms): 8 s on 4 vCPUs (AMD EPYC).", "r²SCAN single point, 23 runs: from 7 s (6 atoms, 280 k-points, light settings) to 44 s (12 atoms, 144 k-points, spin-polarised, light settings) on 4 vCPUs (AMD EPYC), summing to 9.1 min.", "r²SCAN single point, 6 runs (12 atoms, spin-polarised): from 8 s (144 k-points, light settings) to 26 s (396 k-points) on 16 vCPUs, summing to 1.7 min.", "r²SCAN relaxation, 3 runs (spin-polarised): from 15 s (6 atoms, 336 k-points, 5 steps) to 50 s (12 atoms, 168 k-points, 9 steps) on 16 vCPUs, summing to 80 s.", "r²SCAN single point, 7 runs (12 atoms, spin-polarised, light settings): from 46 s to 3.5 min (both of those: 144 k-points) on 4 vCPUs (AMD EPYC), summing to 9.9 min.", "r²SCAN single point, 3 runs (12 atoms, 144 k-points, spin-polarised, light settings): 13 to 21 s each on 16 vCPUs (AMD EPYC), summing to 54 s.", "r²SCAN single point with band energies, 3 runs (12 atoms, 396 k-points, spin-polarised): from 21 s (bands at 38 k-points) to 35 s (bands at 198 k-points) on 16 vCPUs (AMD EPYC), summing to 80 s.", "Together these used 2.7 vCPU-hours."]}}